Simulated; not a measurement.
{"formula": "Cs3Ac2ScS6", "space_group": "C2/m", "property": "Bader charges", "method": {"name": "r²SCAN+rVV10, with Bader's analysis of the density", "program": "our DFT code", "known_error": "In our tests on over 100 crystals, our DFT code's and VASP's mean charges of an element differed by 0.01 e in the median, and by about 0.3 e at most, in perchlorates, where our DFT code's match a calculation with all the electrons."}, "notes": ["A Bader charge is not an oxidation state: in a salt it's usually smaller, and in an alloy it also counts how the atoms share the space.", "Our own script averages the atoms' charges, and gives any maximum of the density on a bond between two like atoms of a non-metal or metalloid to those atoms.", "The values leave out spin–orbit coupling.", "The remaining notes are on the crystal's structure and ground state.", "The gap in r²SCAN+rVV10 is typically 20 to 30% too narrow, by our tests."], "structure": {"cell": {"a": 7.375, "b": 12.761, "c": 8.394, "beta": 107.05}, "sites": [["Cs", "2a", 0, 0, 0], ["Cs", "4g", 0, 0.3293, 0], ["Sc", "2d", 0, 0.5, 0.5], ["Ac", "4h", 0, 0.1663, 0.5], ["S", "4i", 0.2614, 0, 0.6886], ["S", "8j", 0.2128, 0.3492, 0.686]], "relaxed_in": "r²SCAN+rVV10", "starting_structure": "a calculated one from the Alexandria database"}, "values": {"mean_charges_e": {"Cs": 0.78, "Sc": 1.91, "Ac": 2.06, "S": -1.4}, "mean_basin_volumes_Å3": {"Cs": 37.3, "Sc": 10.9, "Ac": 25.1, "S": 34.1}}, "ground_state": {"method": "r²SCAN+rVV10", "program": "our DFT code", "energy_above_hull_meV_per_atom": 40, "magnetic_order": "none"}, "run_times": {"this_property": ["Our DFT code, r²SCAN+rVV10 single point with Bader charges (12 atoms, 100 k-points): 27 s on 16 vCPUs (Intel Xeon)."]}}